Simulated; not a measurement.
{"formula": "SrMg2Zn2Ga2", "space_group": "R-3m", "property": "Bader charges", "method": {"name": "r²SCAN, with Bader's analysis of the density", "program": "our DFT code", "known_error": "In our tests on over 100 crystals, our DFT code's and VASP's mean charges of an element differed by 0.01 e in the median, and by about 0.3 e at most, in perchlorates, where our DFT code's match a calculation with all the electrons."}, "notes": ["A Bader charge is not an oxidation state: in a salt it's usually smaller, and in an alloy it also counts how the atoms share the space.", "Our own script averages the atoms' charges, and gives any maximum of the density on a bond between two like atoms of a non-metal or metalloid to those atoms.", "Electrons between the atoms, as in an electride, count as an atom's unless the density has a maximum there."], "structure": {"cell": {"a": 4.39, "c": 26.678}, "sites": [["Sr", "3a", 0, 0, 0], ["Mg", "6c", 0, 0, 0.1359], ["Zn", "6c", 0, 0, 0.4213], ["Ga", "6c", 0, 0, 0.2479]], "relaxed_in": "r²SCAN", "starting_structure": "a calculated one from the Alexandria database"}, "values": {"mean_charges_e": {"Sr": 1.37, "Mg": 1.47, "Zn": -0.61, "Ga": -1.54}, "mean_basin_volumes_Å3": {"Sr": 20.8, "Mg": 7.6, "Zn": 23.7, "Ga": 32.5}}, "ground_state": {"method": "r²SCAN", "program": "our DFT code", "energy_above_hull_meV_per_atom": 12, "magnetic_order": "none"}, "run_times": {"this_property": ["Our DFT code, r²SCAN single point with Bader charges (7 atoms, 722 k-points): 24 s on 4 vCPUs (AMD EPYC)."]}}